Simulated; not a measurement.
{"formula": "Fr2RbHgF6", "space_group": "Fm-3m", "property": "refractive index and optical absorption", "method": {"name": "r²SCAN by independent particles, moved to HSE06's gap, without excitons, local fields, phonons or spin–orbit coupling", "program": "dft", "known_error": "We have no test on magnets, and in our tests on 54 other crystals with direct gaps over 1.2 eV, it missed the refractive index measured below the gap by 3% on average."}, "notes": ["Spin–orbit coupling, which is left out, may change the gap and this spectrum.", "The onsets share the error of HSE06's gap. We have no test on such magnets, and in our tests on 44 magnetic insulators of 3d metals HSE06 missed the measured gap by 0.7 eV on average.", "Coordinates of k are in the reciprocal axes of the conventional cell.", "The remaining notes are on the crystal's structure and ground state.", "Nearly all the compounds of Fr from which the hull is built are copies of like elements' compounds, so a missing competing phase is likelier than usual.", "The ground state's two gaps alone don't show whether spin–orbit coupling has inverted the bands.", "r²SCAN can choose the wrong magnetic order, or give one to a crystal that really has none."], "caution": "Some of these results are doubtful; see the notes after them.", "values": {"refractive_index_at_long_wavelengths": 1.82, "electronic_permittivity": 3.32, "refractive_index_at_589_nm": 1.6, "abbe_number": null, "onset_of_direct_absorption_at_1_per_μm_eV": 1.22, "onset_above_band_gap_eV": 0.17, "onset_of_direct_absorption_at_10_per_μm_eV": 1.29, "direct_absorption_at_589_nm_per_μm": 0, "efficiency_of_an_ideal_solar_cell_0.5_μm_thick_by_direct_absorption_percent": 11.4}, "structure": {"cell": {"a": 9.64}, "sites": [["Fr", "8c", 0.25, 0.25, 0.25], ["Rb", "4a", 0, 0, 0], ["Hg", "4b", 0.5, 0.5, 0.5], ["F", "24e", 0.2744, 0, 0]], "relaxed_in": "r²SCAN", "starting_structure": "a guess, made by putting other elements into another crystal's structure, with its cell estimated from like compounds, by learned potentials and a fit to DFT's volumes"}, "ground_state": {"method": "r²SCAN", "program": "dft", "energy_above_hull_meV_per_atom": 0, "magnetic_order": "ferromagnetic", "kind_of_order_is_decided_in_this_method": false}, "notes_on_the_results": {"notes": ["Every transition is moved up by 1.00 eV, which makes the least direct gap 1.22 eV, as in HSE06. The band gap in HSE06 is 1.06 eV, and without phonons nothing is absorbed between the two.", "The transition across r²SCAN's least direct gap, at a point near k = (0.55, 0.55, 0), is forbidden or nearly so: its Kane energy 2|p|²/m is under 0.01 eV. No transition at that point up to 3.0 eV higher has a mean Kane energy of 1 eV. But absorption is strong just above that gap, so the transition across the least direct gap doesn't describe the edge.", "Some polarisation reaches 1 per μm at 1.22 eV, and at 1.33 eV all of them do, a spread of 0.10 eV.", "Up to 8 eV, the mean ε₂, smoothed by 0.1 eV, has peaks of 4.1 at 1.4 eV, 0.89 at 2.9 eV, 1.6 at 3.4 eV and 2.5 at 4.4 eV.", "The mean index rises by 0.2649 from 656 to 486 nm, for an Abbe number of 2.3, which doesn't count, since the crystal absorbs at or near those wavelengths.", "Sunlight (AM1.5G) offers 45.3 mA/cm² above the band gap of 1.06 eV, of which a film 500 nm thick on a mirror, with no reflection at its front, absorbs 16.8 by direct transitions. With only the radiative loss of a perfect absorber with that gap, a film's efficiency would be 11.4%. That is as uncertain as the absorption near the edge.", "The shift exceeds the gap that it corrects, so the strength of the absorption near the edge is uncertain. Where that absorption is strong, the index is uncertain too, even at long wavelengths. In a magnet one shift for all transitions is crude, and those within an ion's own shell, which colour many such crystals, are missing. Its magnetic order, with its orbitals, has less symmetry than the given structure, and so adds to any difference between polarisations. Domains, or warmth, would average that part out. If p, d or f levels of Hg form a band edge, spin–orbit coupling mixes them, which can brighten a weak or forbidden transition, though not one that parity forbids, and can shrink the spread between polarisations.", "The order of its spins splits polarisations that the given structure makes alike, so the spread of the onsets is unsure, and the birefringence may owe something to that order.", "The remaining notes are on the crystal's structure and ground state.", "The magnetic order is undecided, since the lowest states are too close to rank with confidence.", "A distortion to a lower symmetry strains the crystal by up to 2.5% and shifts atoms by up to 0.06 Å, which is averaged out in the structure that is given.", "In r²SCAN, a gap as narrow as this crystal's is often half the real one, or less."]}, "run_times": {"this_property": ["HSE06 single point with band energies (10 atoms, 3×3×3 k-mesh, bands at 6 k-points, spin-polarised): 23 s on 16 vCPUs (AMD EPYC).", "r²SCAN single point with independent-particle optics, 2 runs (10 atoms, 384 k-points, spin-polarised): 22 s (1 k-point for the optics, 13 empty bands) and 5.2 min (43 empty bands, k·p interpolation between the k-points) on 16 vCPUs (AMD EPYC).", "Together these used 94 vCPU-minutes."]}}